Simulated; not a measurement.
{"formula": "Ce2AgP2N", "space_group": "C2/m", "property": "band gap", "method": {"name": "HSE06, without phonons or spin–orbit coupling", "program": "dft", "known_error": "In our tests HSE06 left no gap in two magnets that are measured to have one of about 1 eV or more."}, "notes": ["The calculation keeps the crystal's symmetry, so it could miss a gap that needs orbitals or charges to order, or atoms to pair.", "The remaining notes are on the crystal's structure and ground state.", "r²SCAN leaves the 4f electron of trivalent Ce at the Fermi level, which can make an insulator a metal. A partly filled 4f shell has several states in r²SCAN, and a calculation can end in one that is up to 0.1 eV per atom above the lowest.", "r²SCAN can give a metal moments that are too large, or that the real one lacks, and can choose the wrong order."], "caution": "The crystal's structure or ground state is in some doubt; see the notes after the results.", "values": {"band_gap_eV": 0.0, "sizes_of_the_largest_moments_within_atomic_spheres_μB": {"Ce": 0.93}}, "structure": {"cell": {"a": 14.972, "b": 4.255, "c": 9.931, "beta": 130.61}, "sites": [["Ce", "4i", 0.1412, 0, 0.3221], ["Ce", "4i", 0.1742, 0, 0.7293], ["Ag", "4i", 0.4157, 0, 0.1242], ["P", "4i", 0.1537, 0, 0.036], ["P", "4i", 0.4509, 0, 0.5468], ["N", "4i", 0.2758, 0, 0.6268]], "relaxed_in": "r²SCAN", "starting_structure": "a calculated one, made by putting other elements into a structure from the Materials Project or the Crystallography Open Database and relaxing it with the learned potential PET-OMat"}, "ground_state": {"method": "r²SCAN", "program": "dft", "energy_above_hull_meV_per_atom": 116, "band_gap_eV": 0.0, "magnetic_order": "ferrimagnetic", "kind_of_order_is_decided_in_this_method": false}, "notes_on_the_results": {"notes": ["Neither spin has a gap at the Fermi level in HSE06.", "The remaining notes are on the crystal's structure and ground state.", "The magnetic order is undecided, since the lowest states are too close to rank with confidence.", "In its magnetic order, a distortion shifts atoms by up to 0.05 Å, which is averaged out in the structure that is given."]}, "run_times": {"this_property": ["HSE06 single point with band energies (24 atoms, 36 k-points, bands at 10 k-points, spin-polarised): 5.9 h on 32 vCPUs (Intel Xeon).", "PBEsol+U single point, with its SCF unconverged (24 atoms, 8 k-points, spin-polarised): 5.8 min on 4 vCPUs (Intel Xeon).", "PBEsol+U single point, with its SCF unconverged, 2 runs (24 atoms, 8 k-points, spin-polarised): 4.7 to 20 min each on 16 vCPUs.", "HSE06 single point, with its SCF unconverged, 2 runs (24 atoms, 36 k-points, spin-polarised): 5.7 to 21 min each on 32 vCPUs (Intel Xeon).", "Together these used 209 vCPU-hours."]}}